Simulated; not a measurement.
{"formula": "C32H36FeN4", "space_group": "P-1", "property": "relaxed structure and formation energy", "method": {"name": "r²SCAN+rVV10", "program": "dft", "known_error": "On molecular and organic crystals with hydrogen in our tests, none with a Hubbard U, it put 14 formation energies 0.1 eV per atom below their measured enthalpies, and made volumes 5% too small, on average. Its competing phases and elements may have used any of our builds. Put on one zero, their energies agreed within 0.13 meV per atom in nine of ten, but about one magnetic run in fifty ended in another state."}, "notes": ["The hull is built from a list of measured and predicted phases of these elements, in the same method. Most of those were relaxed by a learned potential and then loosely by DFT, which in a few left the potential's cell as it was.", "In our tests the cohesive energies of 22 transition metals missed by 0.4 eV per atom on average, and a compound carries its elements' errors in proportion.", "The formation energy leaves out zero-point energy, which matters with so much hydrogen.", "The cohesive energy is relative to free atoms, and not to free molecules.", "An organic compound can lie far above the hull and still keep, since its bonds change only over high barriers.", "The groups are judged by their atoms' distances, and leave out bonds to metals.", "A label such as N1 counts that element's sites, in the structure's order.", "Our list of phases has no other structure of this formula, so none was compared.", "Without a U, the gap in r²SCAN+rVV10 of a compound with moments on an open d shell can be several times too narrow.", "r²SCAN+rVV10 can choose the wrong magnetic order, or give one to a crystal that really has none."], "caution": "Some of these results are doubtful; see the notes after them.", "values": {"formation_energy_eV_per_atom": -0.065, "energy_above_hull_meV_per_atom": 121, "cohesive_energy_eV_per_atom": 4.93, "band_gap_eV": 0.6, "gap_is_direct": false, "least_direct_gap_eV": 0.62, "density_g_per_cm3": 1.46, "volume_Å3_per_atom": 8.28, "magnetic_order": "ferromagnetic", "kind_of_order_is_decided_in_this_method": false, "net_moment_μB_per_formula_unit": 2.0, "covalent_groups_of_non_metals_per_formula_unit": {"C32H36N4": 1}, "dimensions_of_bonding": 0, "is_polar": false, "nearest_neighbours_Å": {"H–C": 1.08, "C–C": 1.37, "N–C": 1.37, "N–Fe": 1.92}, "neighbours": {"N1 and N2": "2 C at 1.37 Å (106 to 107° apart) and 1 Fe at 1.92 to 1.93 Å", "H1, H2, H3, H4, H5, H6, H7, H8, H9, H10, H11, H12, H13, H14, H15, H16, H17 and H18": "1 C at 1.08 to 1.10 Å", "Fe": "4 N (2 at 1.92 and 2 at 1.93 Å) [FeN₄ square, angles 83 to 97°]", "C1, C4, C10 and C11": "1 N at 1.37 Å and 2 C at 1.39 to 1.45 Å", "C2 and C5": "3 H at 1.09 Å and 1 C at 1.52 Å", "C3, C9, C12 and C14": "1 H at 1.08 to 1.09 Å and 2 C at 1.37 to 1.42 Å (C–C–C 107 to 133°)", "C6, C7, C13 and C15": "2 H at 1.09 to 1.10 Å (105 to 107° apart) and 2 C at 1.49 to 1.54 Å (C–C–C 112 to 114°)", "C8 and C16": "3 C at 1.37 to 1.49 Å"}, "lowest_mixture_of_other_formulas": [{"formula": "CH4", "space_group": "I-43m", "share_of_atoms": 0.417, "formation_energy_eV_per_atom": -0.258, "structure_is_from": "the Materials Project"}, {"formula": "C", "share_of_atoms": 0.355}, {"formula": "NH3", "space_group": "P2_13", "share_of_atoms": 0.212, "formation_energy_eV_per_atom": -0.365, "structure_is_from": "the Materials Project"}, {"formula": "Fe8N", "space_group": "I4/mmm", "share_of_atoms": 0.015, "formation_energy_eV_per_atom": -0.074, "structure_is_from": "the Materials Project"}], "energy_above_that_mixture_meV_per_atom": 121}, "structure": {"cell": {"a": 5.098, "b": 9.89, "c": 12.215, "alpha": 79.97, "beta": 85.35, "gamma": 88.63}, "sites": [["N", "2i", 0.1473, 0.0397, 0.8476], ["N", "2i", 0.2268, 0.117, 0.0586], ["H", "2i", 0.0201, 0.4463, 0.7058], ["H", "2i", 0.0337, 0.3151, 0.5676], ["H", "2i", 0.1021, 0.3862, 0.8434], ["H", "2i", 0.0843, 0.9625, 0.596], ["H", "2i", 0.1456, 0.4856, 0.1826], ["H", "2i", 0.0982, 0.6672, 0.921], ["H", "2i", 0.1506, 0.4431, 0.456], ["H", "2i", 0.1362, 0.2706, 0.4376], ["H", "2i", 0.1952, 0.6792, 0.7162], ["H", "2i", 0.275, 0.6929, 0.0843], ["H", "2i", 0.2774, 0.8519, 0.4066], ["H", "2i", 0.3357, 0.5379, 0.9467], ["H", "2i", 0.3496, 0.2238, 0.2933], ["H", "2i", 0.3311, 0.7569, 0.2506], ["H", "2i", 0.3994, 0.6478, 0.5364], ["H", "2i", 0.4395, 0.5513, 0.7408], ["H", "2i", 0.4852, 0.3716, 0.5994], ["H", "2i", 0.5003, 0.893, 0.4979], ["Fe", "1a", 0, 0, 0], ["C", "2i", 0.0257, 0.9704, 0.7781], ["C", "2i", 0.0448, 0.4775, 0.7858], ["C", "2i", 0.1415, 0.0033, 0.667], ["C", "2i", 0.1768, 0.1154, 0.1709], ["C", "2i", 0.1795, 0.3373, 0.4964], ["C", "2i", 0.2511, 0.5883, 0.7751], ["C", "2i", 0.2873, 0.6301, 0.8872], ["C", "2i", 0.3398, 0.0939, 0.6686], ["C", "2i", 0.3474, 0.2059, 0.2088], ["C", "2i", 0.3432, 0.1156, 0.7833], ["C", "2i", 0.4316, 0.2055, 0.0238], ["C", "2i", 0.4366, 0.7628, 0.0818], ["C", "2i", 0.4573, 0.3133, 0.5329], ["C", "2i", 0.4735, 0.8005, 0.1836], ["C", "2i", 0.4824, 0.8395, 0.4276], ["C", "2i", 0.5062, 0.2642, 0.1178]], "relaxed_in": "r²SCAN+rVV10", "before_relaxation": {"source": "a measured one from the Crystallography Open Database", "space_group": "P-1", "cell": {"a": 5.196, "b": 9.857, "c": 12.506, "alpha": 81.17, "beta": 84.85, "gamma": 89.29}, "sites": [["N", "2i", 0.1492, 0.0383, 0.8544], ["N", "2i", 0.2232, 0.1179, 0.0603], ["H", "2i", 0.0324, 0.4524, 0.708], ["H", "2i", 0.0609, 0.2783, 0.5572], ["H", "2i", 0.0884, 0.3959, 0.8307], ["H", "2i", 0.1024, 0.9642, 0.611], ["H", "2i", 0.1222, 0.4862, 0.1937], ["H", "2i", 0.1294, 0.6635, 0.914], ["H", "2i", 0.1488, 0.4248, 0.4911], ["H", "2i", 0.1841, 0.2902, 0.4342], ["H", "2i", 0.2075, 0.6698, 0.724], ["H", "2i", 0.2889, 0.7071, 0.0785], ["H", "2i", 0.3029, 0.8496, 0.3941], ["H", "2i", 0.3409, 0.5453, 0.9333], ["H", "2i", 0.3438, 0.2267, 0.2785], ["H", "2i", 0.3578, 0.7608, 0.233], ["H", "2i", 0.4081, 0.6608, 0.5174], ["H", "2i", 0.4201, 0.5519, 0.7432], ["H", "2i", 0.4772, 0.3597, 0.6021], ["H", "2i", 0.4888, 0.8966, 0.4766], ["Fe", "1a", 0, 0, 0], ["C", "2i", 0.0273, 0.9697, 0.7804], ["C", "2i", 0.0443, 0.4774, 0.7803], ["C", "2i", 0.1473, 0.0001, 0.6732], ["C", "2i", 0.1756, 0.1166, 0.1689], ["C", "2i", 0.189, 0.3265, 0.5027], ["C", "2i", 0.2551, 0.5873, 0.774], ["C", "2i", 0.2948, 0.6283, 0.8835], ["C", "2i", 0.3412, 0.0918, 0.6771], ["C", "2i", 0.3428, 0.2084, 0.2061], ["C", "2i", 0.345, 0.1125, 0.7891], ["C", "2i", 0.4303, 0.2072, 0.026], ["C", "2i", 0.4364, 0.7639, 0.0762], ["C", "2i", 0.4614, 0.3048, 0.543], ["C", "2i", 0.4775, 0.8021, 0.1757], ["C", "2i", 0.4816, 0.8433, 0.416], ["C", "2i", 0.4992, 0.2646, 0.1201]]}}, "measured": ["Measured at 100 K: a = 5.196 Å, b = 9.857 Å, c = 12.506 Å, α = 81.17°, β = 84.85° and γ = 89.29° (Inorganic Chemistry, 2002; COD 4317762). The relaxed volume is 4.1% smaller. In the measured cell, the relaxed fractional coordinates put every atom but H within 0.15 Å of its measured place, and every H within 0.45 Å. A measured place of H is often rough, above all where it was found with X-rays, which hardly see H and put it too near the atom that it is bonded to."], "notes_on_the_results": {"notes": ["DFT reaches this structure both by itself and after a learned potential has taken the relaxation's first steps. No distortion of lower symmetry was looked for, except any that an order of spins or orbitals brings, so the crystal may be unstable against one.", "The strongest bonds, judged by their lengths, form separate FeC₃₂N₄H₃₆ groups, and the shortest contact between those is H–H at 2.11 Å. Between atoms other than H it is Fe–C at 3.28 Å.", "The formation energy is relative to N₂ molecules, H₂ molecules, ferromagnetic bcc Fe and graphite.", "The magnetic order is undecided, since the lowest states are too close to rank with confidence.", "The band gap is indirect, from a point near k = (0.21, 0.42, 0.15) to the zone-boundary point k = (0.5, 0, 0.5). Both edges of the gap belong to the minority spin. The least direct gap within one spin lies at the zone-boundary point k = (0.5, 0, 0.5). Here k is in the reciprocal axes of the conventional cell."]}, "run_times": {"relaxation_and_ground_state": ["The learned potential PET-OMat, first guess at the structure, which DFT may not use (73 atoms): 48 s on 4 vCPUs (AMD EPYC).", "r²SCAN+rVV10 single point, 20 runs: from 11 s (73 atoms, 20 k-points, light settings) to 61 s (73 atoms, 96 k-points, spin-polarised) on 16 vCPUs (AMD EPYC), summing to 8.4 min.", "r²SCAN+rVV10 relaxation, 7 runs (spin-polarised): from 27 s (73 atoms, 36 k-points, 2 steps) to 3.5 min (73 atoms, 30 k-points, 13 steps) on 16 vCPUs, summing to 10 min.", "r²SCAN+rVV10 single point with band energies, 3 runs (73 atoms, 72 k-points, spin-polarised): from 55 s (bands at 30 k-points) to 2.3 min (bands at 156 k-points) on 16 vCPUs (AMD EPYC), summing to 4.5 min.", "Together these used 6.2 vCPU-hours."]}}